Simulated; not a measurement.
{"formula": "Eu3(BH4)3(BO3)", "space_group": "Cmc2_1", "property": "Mössbauer parameters", "of": {"nucleus": "151Eu"}, "method": {"name": "r²SCAN", "program": "dft", "known_error": "In our tests its isomer shifts missed 26 measured ones by 1.3 mm/s on average, of a range of 14."}, "notes": ["The parameters are for atoms at rest. Velocities are for the γ ray of 21.54 keV. The coupling is eQVzz, for the ground level's tabulated quadrupole moment Q of +903 mb (Stone, IAEA, INDC(NDS)-0833, 2021). A site's number counts its element's sites in the structure's order.", "The isomer shift is against EuF₃, from the density at the nucleus by a straight line that is fitted to the measured shifts of 26 sites. It spreads the shifts of Eu(II) about half as widely again as they are measured. For Eu(III) it has held only in oxides and a fluoride. Beside Cl and Br, r²SCAN left that ion partly divalent, and its shift 4 mm/s too low. We haven't compared this nucleus's calculated couplings with measured ones.", "Spin–orbit coupling is left out, which can move the gradients at and beside Eu. In our tests it moved some heavy elements' by next to nothing, and Bi's in Bi₂Se₃ by over half.", "The gradients are those of the magnetic state, whose order, uneven filling of the orbitals or slight distortion can give a site a gradient or an asymmetry that the structure's symmetry forbids.", "The line was fitted to shifts from −13.6 to +0.8 mm/s, so one outside that range may be further off.", "The remaining notes are on the crystal's structure and ground state.", "r²SCAN can make the volume of a compound of divalent Eu 5% too small.", "r²SCAN puts europium's filled 4f states too high, so the real gap may be much wider than r²SCAN's.", "r²SCAN can choose the wrong magnetic order, or give one to a crystal that really has none."], "structure": {"cell": {"a": 9.239, "b": 8.352, "c": 12.326}, "sites": [["Eu", "4a", 0, 0.0598, 0], ["Eu", "8b", 0.2356, 0.2233, 0.2647], ["H", "4a", 0, 0.3622, 0.7916], ["H", "4a", 0, 0.4064, 0.3271], ["H", "8b", 0.1061, 0.4856, 0.1942], ["H", "8b", 0.1255, 0.2361, 0.4539], ["H", "8b", 0.1637, 0.3232, 0.9746], ["H", "8b", 0.1913, 0.128, 0.5891], ["H", "8b", 0.2413, 0.3567, 0.5592], ["B", "4a", 0, 0.0048, 0.2745], ["B", "4a", 0, 0.4978, 0.7522], ["B", "8b", 0.2251, 0.2247, 0.5184], ["O", "4a", 0, 0.1185, 0.1933], ["O", "8b", 0.129, 0.0421, 0.8208]], "relaxed_in": "r²SCAN", "starting_structure": "a guess, made by putting other elements into another crystal's structure, and relaxing or resizing it with learned potentials"}, "values": {"sites": {"Eu1": {"isomer_shift_mm_per_s": -14.0, "quadrupole_coupling_mm_per_s": -34.97, "Vzz_1e21_V_per_m2": -27.8, "asymmetry": 0.64, "Vzz_axis": "towards a neighbouring O"}, "Eu2": {"isomer_shift_mm_per_s": -13.8, "quadrupole_coupling_mm_per_s": -32.26, "Vzz_1e21_V_per_m2": -25.7, "asymmetry": 0.34, "Vzz_axis": "towards a neighbouring O"}}, "mean_isomer_shift_mm_per_s": -13.9}, "ground_state": {"method": "r²SCAN", "program": "dft", "energy_above_hull_meV_per_atom": 0, "magnetic_order": "ferromagnetic"}, "notes_on_the_results": {"notes": ["No hyperfine field is given, since in our tests at Eu and Gd its contact part was 3 to 8 times the whole measured field."]}, "run_times": {"this_property": ["r²SCAN single point with electric field gradients (44 atoms, 96 k-points, spin-polarised): 1.7 min on 16 vCPUs (Intel Xeon)."]}}